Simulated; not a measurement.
{"title": "On bare anatase TiO₂(101), Hacac hands one acac to one Ti atom, while the rest of it bonds to an O atom", "sort": "barrier of a ligand's transfer to an oxide", "process": "A model of a step in thermal atomic layer etching. Materials and reagents are varied systematically, so this pair needn't be a known or workable etch.", "equation": "O* + Hacac → O–H* + acac*", "notation": "A star marks what is bound to the surface. Each gas is the one written molecule, though some would condense or form dimers, as those of Al and Ga do strongly. acac is acetylacetonate.", "surface": "bare anatase TiO₂(101). The reacting atom is one of the top Ti atoms, chosen for its low coordination. It starts with 5 O as neighbours. Only paths that hand the ligand to that atom were searched.", "series": [{"series": "On oxides, Hacac hands one acac to a metal atom, while the rest of it bonds to an O atom", "what_changes": "the surface", "here": "bare anatase TiO₂(101)"}, {"series": "On bare anatase TiO₂(101), HL hands one L to one Ti atom, while the rest of it bonds to an O atom", "what_changes": "the ligand L", "here": "acac"}], "method": {"slab": "The slab was cut from the bulk crystal, with 4 corrugated layers, of which the lowest is held. Its back is bare and relaxed. For this record DFT relaxed all but the 48 held atoms of the slab's 192 (Ti₆₄O₁₂₈), in a periodic cell of 12.73 by 12.73 Å at 107° (1.55 nm²) that is 30 Å high.", "dft": "Plane-wave PAW DFT, with a cutoff of 540 eV (around which the plane waves fade out), the Γ point alone, Gaussian smearing of 0.02 eV and a dipole correction. Each gas is one molecule in a box, at the same cutoff. Structures were converged on r²SCAN+rVV10's own forces, to 0.03 eV/Å unless a doubt says otherwise, by our optimiser, in which a learned potential only chooses the next point. Each energy is then a single point with a search for lower electronic states, magnetic ones included. The values in HSE06-D3(BJ), rev-vdW-DF2, RPBE and ωB97M-V are such single points on r²SCAN+rVV10's structures, and not those methods' own minima or saddles. RPBE has no dispersion term, so can put a state that dispersion binds, as it does a large adsorbed molecule, far too high.", "search": "Paths were searched with the potential PET-MAD (PET-MAD-S 1.6, learned from r²SCAN without spin), with D3(BJ) added. From 16 choices of reacting atoms it relaxed 224 poses with the bonds half made, tried to climb from 32 of them to saddles, and drove the bonds from 20 other starts, and found 47 paths, repeats included. The choices were of these sorts: H goes to a bridging O of the same Ti atom; H goes to a bridging O that isn't bonded to that Ti atom. 4 of the lowest paths were then tried in DFT. The record gives one that runs downhill from the gas if there is one, and otherwise the lowest, preferring those without side reactions. Each saddle has a negative curvature in DFT, and was followed down on both sides. A lower path, or another reaction altogether, may exist. Any barrier between the gas and the path's start wasn't searched for in DFT.", "zero_point_terms": "They are harmonic, from the vibrations of 12 atoms at and around the reacting bonds, with all the others held. None is given for a value whose free molecule isn't wholly among those atoms.", "warnings": "The optimiser's points go through the program's interface for dynamics, which can warn of a trajectory's energy whenever the search jumps to an unrelated structure. A real change of electronic state at a given structure shows against its single point, and is then listed as a doubt."}, "known_errors": ["This sort of step hasn't been checked against measurements on surfaces.", "A search with twice the effort and another seed led DFT to a highest saddle or a product over 0.1 eV lower in 8 of 28 repeated cases (by up to 1.19 eV), and to another sort of outcome in 3. On bare oxides alone, it found a lower one in 4 of 7. A finer k-mesh changed 14 cases' energies by 0.003 eV on average (0.4% of their mean size), and by at most 0.01.", "Molecules and crystals passed our check of the changes between like cases, against measured or tabulated enthalpies, which include the vibrations that these energies lack. r²SCAN+rVV10's mean errors, with their shares of the enthalpies' mean size, were 0.17 eV (5%) for 19 sublimations of halides, 0.10 eV (9%) for 13 gaseous dimers and adducts, 0.31 eV (33%) for 9 gas reactions that each exchange two to four F for Cl (half of it from InF₃ alone) and 0.33 eV (35%) for 4 reactions that form gaseous acetylacetonates. In the first two groups its values mostly lie above the enthalpies. On r²SCAN+rVV10's structures the four shares were 4, 8, 50 and 52% in HSE06-D3(BJ); 11, 10, 39 and 46% in rev-vdW-DF2; 43, 42, 41 and 53% in RPBE; 4, 5, 35 and 24% in ωB97M-V.", "Energies are electronic ones, extrapolated to no smearing, with no zero-point, thermal or entropy terms and no spin–orbit coupling. They hold for this slab and coverage, and the slab's size wasn't varied for this case."], "doubts": ["Some of these results are doubtful; see the notes after them."], "reacting_bonds": {"site_and_mechanism": "H goes to a bridging O that isn't bonded to that Ti atom", "bonds_to_form": ["O200–Ti181", "H193–O188"], "bonds_to_break": ["H193–O200"]}, "outcome": "One saddle was found on the path.", "values": [{"quantity": "barrier", "definition": "The energy of the saddle less that of the adsorbed complex. The path itself starts 0.04 eV above the latter, and no barrier between those two was calculated.", "eV": {"r²SCAN+rVV10": 0.4, "HSE06-D3(BJ)": 0.5, "rev-vdW-DF2": 0.36, "RPBE": 0.32, "ωB97M-V": 0.52}, "agreement": "The slab's 4 methods with dispersion span 0.16 eV, or 40% of r²SCAN+rVV10's value.", "zero_point_term_to_add_eV": {"r²SCAN+rVV10": -0.14}}, {"quantity": "saddle's energy from the gas", "definition": "The energy of the saddle less that of the reactants apart. It's negative where the saddle lies below the gas's level.", "eV": {"r²SCAN+rVV10": -0.93, "HSE06-D3(BJ)": -0.84, "rev-vdW-DF2": -0.72, "RPBE": 0.39, "ωB97M-V": -0.84}, "agreement": "The slab's 4 methods with dispersion agree on the sign, and span 0.21 eV, or 23% of r²SCAN+rVV10's value. RPBE, without dispersion, has the opposite sign to r²SCAN+rVV10."}, {"quantity": "reverse barrier", "definition": "The energy of the saddle less that of the path's end.", "eV": {"r²SCAN+rVV10": 0.6, "HSE06-D3(BJ)": 0.65, "rev-vdW-DF2": 0.47, "RPBE": 0.43, "ωB97M-V": 0.71}, "agreement": "The slab's 4 methods with dispersion span 0.24 eV, or 40% of r²SCAN+rVV10's value.", "zero_point_term_to_add_eV": {"r²SCAN+rVV10": -0.11}}, {"quantity": "largest rise", "definition": "Each method's own largest rise from one state to a later one, between the reactants and the products, among the states that it calculated. In r²SCAN+rVV10 it's from the adsorbed complex to the saddle.", "eV": {"r²SCAN+rVV10": 0.4, "HSE06-D3(BJ)": 0.5, "rev-vdW-DF2": 0.36, "RPBE": 0.39, "ωB97M-V": 0.52}, "agreement": "The slab's 4 methods with dispersion span 0.16 eV, or 40% of r²SCAN+rVV10's value.", "zero_point_term_to_add_eV": {"r²SCAN+rVV10": -0.14}}, {"quantity": "adsorption energy", "definition": "The energy of the adsorbed complex less that of the reactants apart. It's negative where the gas binds, before it reacts. Only places near the reacting sites were searched.", "eV": {"r²SCAN+rVV10": -1.33, "HSE06-D3(BJ)": -1.34, "rev-vdW-DF2": -1.08, "RPBE": 0.07, "ωB97M-V": -1.36}, "agreement": "The slab's 4 methods with dispersion agree on the sign, and span 0.28 eV, or 21% of r²SCAN+rVV10's value. RPBE, without dispersion, has the opposite sign to r²SCAN+rVV10."}, {"quantity": "reaction energy", "definition": "The energy of the path's end less that of the reactants apart. It's negative where the step releases energy. The product is the minimum in which this path ends, and may not be the lowest.", "eV": {"r²SCAN+rVV10": -1.53, "HSE06-D3(BJ)": -1.49, "rev-vdW-DF2": -1.19, "RPBE": -0.05, "ωB97M-V": -1.55}, "agreement": "The slab's 4 methods with dispersion agree on the sign, and span 0.36 eV, or 24% of r²SCAN+rVV10's value. RPBE, without dispersion, has the same sign as r²SCAN+rVV10."}], "rate_constants": {"about": "log₁₀ of rates in s⁻¹ over one saddle at one site, by harmonic transition-state theory. Each takes its method's energies, and r²SCAN+rVV10's quantum vibrations of the atoms that the zero-point terms cover, with those under 50 cm⁻¹ raised to that. The spread is that of the methods with dispersion. It isn't the whole error, since tunnelling, other paths, anharmonic motion and the other atoms' entropy are left out. None is given where a barrier is too low for the theory, or from a molecule that the method binds by under 3kT. They haven't been checked against measurements, and aren't rates of growth or etching.", "tables": [{"of": "From the adsorbed complex over the saddle. The molecule can desorb instead, so this doesn't rank gases by how readily they react.", "rates": [{"celsius": 150, "log10_per_second": {"r²SCAN+rVV10": 9.6, "HSE06-D3(BJ)": 8.3, "rev-vdW-DF2": 10.1, "RPBE": null, "ωB97M-V": 8.1}, "spread_in_decades": 2.0}, {"celsius": 250, "log10_per_second": {"r²SCAN+rVV10": 10.3, "HSE06-D3(BJ)": 9.2, "rev-vdW-DF2": 10.6, "RPBE": null, "ωB97M-V": 9.1}, "spread_in_decades": 1.5}, {"celsius": 350, "log10_per_second": {"r²SCAN+rVV10": 10.7, "HSE06-D3(BJ)": 9.9, "rev-vdW-DF2": 11.0, "RPBE": null, "ωB97M-V": 9.7}, "spread_in_decades": 1.3}]}, {"of": "Backwards from the path's end over the saddle.", "rates": [{"celsius": 150, "log10_per_second": {"r²SCAN+rVV10": 6.7, "HSE06-D3(BJ)": 6.1, "rev-vdW-DF2": 8.3, "RPBE": 8.7, "ωB97M-V": 5.4}, "spread_in_decades": 2.9}, {"celsius": 250, "log10_per_second": {"r²SCAN+rVV10": 7.9, "HSE06-D3(BJ)": 7.4, "rev-vdW-DF2": 9.2, "RPBE": 9.5, "ωB97M-V": 6.8}, "spread_in_decades": 2.4}, {"celsius": 350, "log10_per_second": {"r²SCAN+rVV10": 8.6, "HSE06-D3(BJ)": 8.2, "rev-vdW-DF2": 9.7, "RPBE": 10.0, "ωB97M-V": 7.7}, "spread_in_decades": 2.0}]}]}, "states": {"about": "All of these are r²SCAN+rVV10's, unless a key names another method. An atom's number is its place in the cell, and a bonded neighbour is any atom within about 1.3 times the sum of the covalent radii, which at a saddle can be a mere contact. Energies count from the surface before the step, with any arriving gas far away. An imaginary wavenumber is from DFT's curvature along a direction that the optimiser's model gave, so its size is a lower limit. Stiff vibrations are the harmonic ones above 1300 cm⁻¹, of the atoms around the reacting bonds alone. A slab's gap and edges are those of the whole thin slab at its k-points, surface states and underside included, so they aren't the material's own. Where a molecule has no bound empty level, its LUMO is a state of its box. The dipole is the whole cell's, and is positive where its positive end is on top.", "in_order": [{"state": "the surface before the step", "is": "a minimum", "bonded_neighbours_Å": {"Ti181": "O149 1.77, O189 1.82, O173 1.97, O175 1.97, O164 2.03", "O188": "Ti180 1.82, Ti156 1.84"}, "bader_charges_e": {"Ti181": 2.29, "O188": -1.04}, "gap_eV": {"r²SCAN+rVV10": 2.84, "HSE06-D3(BJ)": 3.98}, "band_edges_from_the_vacuum_eV": {"r²SCAN+rVV10": {"highest_filled": -7.83, "lowest_empty": -4.99}, "HSE06-D3(BJ)": {"highest_filled": -8.55, "lowest_empty": -4.58}}, "dipole_e_Å": 0.01}, {"state": "the arriving gas", "is": "a molecule of C₅H₈O₂", "lengths_Å": {"H193–O200": 1.03}, "stiff_vibrations_per_cm": [1368, 1594, 2594], "bonded_neighbours_Å": {"H193": "O200 1.03", "O200": "H193 1.03, C198 1.31"}, "bader_charges_e": {"H193": 0.64, "O200": -1.2}, "homo_lumo_gap_eV": {"r²SCAN+rVV10": 4.08, "HSE06-D3(BJ)": 4.96}}, {"state": "the adsorbed complex", "is": "a minimum off the path, the lowest that was found with the gas whole, which may lie at another site", "energy_eV": -1.33, "lengths_Å": {"H193–O200": 1.01, "O194–Ti181": 2.19, "O200–Ti183": 2.59}, "stiff_vibrations_per_cm": [1346, 1552, 2893], "bonded_neighbours_Å": {"Ti181": "O189 1.82, O149 1.84, O173 1.97, O175 1.97, O164 2.07, O194 2.19", "Ti183": "O151 1.79, O191 1.83, O175 1.95, O169 1.97, O166 2.04", "H193": "O200 1.01", "O194": "C195 1.27, Ti181 2.19", "O200": "H193 1.01, C198 1.32"}, "bader_charges_e": {"Ti181": 2.35, "Ti183": 2.31, "H193": 0.65, "O194": -1.26, "O200": -1.22, "sum over the atoms from the gas": 0.06}, "gap_eV": {"r²SCAN+rVV10": 2.51, "HSE06-D3(BJ)": 3.44}, "dipole_e_Å": 0.82, "other_bonds_since_the_reactants": "Ti181–O194 formed"}, {"state": "the path's start", "is": "a minimum", "energy_eV": -1.29, "lengths_Å": {"O200–Ti181": 2.56, "H193–O188": 2.73, "H193–O200": 1.01}, "other_bonds_since_the_reactants": "Ti183–O194 formed"}, {"state": "the saddle", "is": "a saddle", "energy_eV": -0.93, "lengths_Å": {"O200–Ti181": 2.49, "H193–O188": 1.26, "H193–O200": 1.19}, "angles_deg": {"H193–O200–Ti181": 108, "O200–H193–O188": 169}, "imaginary_wavenumber_per_cm": 863, "stiff_vibrations_per_cm": [1451, 1530], "bonded_neighbours_Å": {"Ti181": "O149 1.81, O189 1.83, O175 1.95, O173 1.96, O164 2.03, O200 2.49", "O188": "Ti180 1.89, Ti156 1.99", "H193": "O200 1.19", "O200": "H193 1.19, C198 1.30, Ti181 2.49"}, "bader_charges_e": {"Ti181": 2.32, "O188": -1.19, "H193": 0.65, "O200": -1.24, "sum over the atoms from the gas": 0.04}, "gap_eV": {"r²SCAN+rVV10": 2.36, "HSE06-D3(BJ)": 3.25}, "dipole_e_Å": 0.89, "other_bonds_since_the_reactants": "Ti183–O194 formed"}, {"state": "the path's end", "is": "a minimum", "energy_eV": -1.53, "lengths_Å": {"O200–Ti181": 2.0, "H193–O188": 0.97, "H193–O200": 2.52}, "stiff_vibrations_per_cm": [1450, 3775], "bonded_neighbours_Å": {"Ti181": "O189 1.83, O149 1.91, O173 1.97, O175 1.98, O200 2.00, O164 2.08", "O188": "H193 0.97, Ti180 1.96, Ti156 2.10", "H193": "O188 0.97", "O200": "C198 1.28, Ti181 2.00"}, "bader_charges_e": {"Ti181": 2.35, "O188": -1.22, "H193": 0.62, "O200": -1.24, "sum over the atoms from the gas": 0.05}, "gap_eV": {"r²SCAN+rVV10": 2.31, "HSE06-D3(BJ)": 3.13}, "dipole_e_Å": 0.81, "other_bonds_since_the_reactants": "Ti183–O194 formed"}]}, "structures": {"about": "Positions in Å of the reacting groups and the atoms that hold them, with the vacuum along +z. The minima and saddles are r²SCAN+rVV10's. The slab is periodic in its plane, so two bonded atoms may be printed a cell apart.", "the path's start": "O149 3.95 8.69 16.45; Ti156 7.77 8.35 17.28; O164 6.35 7.02 17.39; O173 4.07 6.36 18.19; O175 6.25 9.44 17.87; Ti180 9.99 6.70 17.91; Ti181 4.77 8.18 17.95; Ti183 7.04 11.24 18.04; O188 8.70 7.66 18.75; O189 3.49 9.17 18.82; H193 6.63 8.96 19.96; O194 7.33 10.42 20.08; C195 6.79 10.85 21.14; C196 7.17 12.21 21.63; C197 5.80 10.09 21.82; C198 5.34 8.89 21.31; C199 4.20 8.13 21.87; O200 5.89 8.34 20.25; H201 6.82 12.40 22.64; H202 6.73 12.94 20.94; H203 8.25 12.32 21.57; H204 5.34 10.48 22.71; H205 3.40 8.11 21.12; H206 3.83 8.57 22.79; H207 4.50 7.09 22.04", "the saddle": "O149 3.92 8.68 16.49; Ti156 7.70 8.44 17.15; O164 6.32 7.04 17.27; O173 4.06 6.35 18.19; O175 6.23 9.47 17.80; Ti180 9.94 6.73 17.93; Ti181 4.79 8.16 17.99; Ti183 7.04 11.24 18.14; O188 8.53 7.65 18.78; O189 3.52 9.15 18.87; H193 7.46 7.76 19.45; O194 7.62 10.45 19.89; C195 7.76 10.15 21.10; C196 8.71 11.01 21.88; C197 7.04 9.12 21.74; C198 6.23 8.17 21.13; C199 5.14 7.48 21.87; O200 6.36 7.80 19.89; H201 8.80 10.69 22.92; H202 8.37 12.05 21.83; H203 9.68 10.96 21.39; H204 7.02 9.15 22.82; H205 4.19 7.75 21.38; H206 5.09 7.77 22.91; H207 5.25 6.40 21.77", "the path's end": "O149 3.91 8.71 16.50; Ti156 7.64 8.43 17.16; O164 6.34 7.03 17.38; O173 4.04 6.36 18.15; O175 6.19 9.50 17.69; Ti180 10.05 6.67 17.84; Ti181 4.78 8.19 18.12; Ti183 7.03 11.23 18.14; O188 8.62 7.60 18.82; O189 3.44 9.19 18.87; H193 7.99 7.23 19.44; O194 7.33 10.44 19.93; C195 6.84 10.56 21.10; C196 7.27 11.77 21.86; C197 5.94 9.66 21.68; C198 5.36 8.53 21.08; C199 4.30 7.76 21.80; O200 5.67 8.09 19.92; H201 6.90 11.79 22.89; H202 6.89 12.65 21.33; H203 8.36 11.84 21.85; H204 5.61 9.89 22.68; H205 3.37 7.87 21.23; H206 4.15 8.10 22.82; H207 4.56 6.70 21.79"}, "notes_on_the_results": {"doubts": ["DFT also followed a path whose top lies 0.17 eV lower. It was passed over for a side reaction or for its product, so there may be an easier way."]}, "run_times": ["search for a molecule's low forms with the learned potential OrbMol-v2 (15 atoms): 105 s on 8 vCPUs (AMD EPYC).", "search for the step's paths with the learned potential PET-MAD and D3(BJ) (207 atoms): 5,312 s on 16 vCPUs (AMD EPYC).", "r²SCAN+rVV10 relaxation, with the learned potential PET-MAD choosing the steps, 9 runs (192 to 207 atoms): 92 to 522 s each on 16 vCPUs (AMD EPYC, Intel Xeon).", "r²SCAN+rVV10 single point, with a search for lower electronic states, 12 runs (192 to 207 atoms): 190 to 1,615 s each on 16 vCPUs (AMD EPYC, Intel Xeon).", "r²SCAN+rVV10 relaxation of a molecule in the DFT code, with the learned potential PET-MAD choosing the steps (15 atoms): 26 s on 8 vCPUs (AMD EPYC).", "r²SCAN+rVV10 single point of a molecule in the DFT code, with a search for lower electronic states, 2 runs (15 atoms): 35 to 48 s each on 8 vCPUs (AMD EPYC).", "r²SCAN+rVV10 search for saddles and their ends in the DFT code, with the learned potential PET-MAD choosing the steps (207 atoms): 4,170 s on 16 vCPUs (AMD EPYC).", "rev-vdW-DF2 single point of a molecule in the DFT code, with a search for lower electronic states, 2 runs (15 atoms): 24 to 30 s each on 8 vCPUs (AMD EPYC).", "RPBE single point of a molecule in the DFT code, with a search for lower electronic states, 2 runs (15 atoms): 13 to 18 s each on 8 vCPUs (AMD EPYC).", "HSE06-D3(BJ) single point of a molecule in the DFT code, with a search for lower electronic states (15 atoms): 35 s on 8 vCPUs (AMD EPYC).", "ωB97M-V single point of a molecule in the DFT code, with a search for lower electronic states (15 atoms): 82 s on 8 vCPUs (AMD EPYC).", "rev-vdW-DF2 single point, with a search for lower electronic states, 3 runs (192 to 207 atoms): 106 to 202 s each on 16 vCPUs (AMD EPYC).", "RPBE single point, with a search for lower electronic states, 3 runs (192 to 207 atoms): 111 to 185 s each on 16 vCPUs (AMD EPYC, Intel Xeon).", "HSE06-D3(BJ) single point, with a search for lower electronic states, 3 runs (192 to 207 atoms): 30 to 34 s each on one H200.", "ωB97M-V single point, with a search for lower electronic states, 3 runs (192 to 207 atoms): 48 to 79 s each on one H200.", "rev-vdW-DF2 single points on 3 structures in the DFT code, with a search for lower electronic states (207 atoms): 264 s on 16 vCPUs (AMD EPYC).", "RPBE single points on 3 structures in the DFT code, with a search for lower electronic states (207 atoms): 532 s on 16 vCPUs (Intel Xeon).", "HSE06-D3(BJ) single points on 3 structures in the DFT code, with a search for lower electronic states (207 atoms): 3,321 s on 16 vCPUs (Intel Xeon).", "a run of the DFT code that needed more memory (207 atoms): 1,856 s on 16 vCPUs (Intel Xeon).", "ωB97M-V single points on 3 structures in the DFT code, with a search for lower electronic states (207 atoms): 14,489 s on 32 vCPUs (Intel Xeon).", "r²SCAN+rVV10 force constants by finite differences in the DFT code, 4 runs (192 to 207 atoms): 651 to 4,007 s each on 16 vCPUs (AMD EPYC, Intel Xeon).", "r²SCAN+rVV10 force constants by finite differences in the DFT code (15 atoms): 110 s on 8 vCPUs (AMD EPYC).", "search for low forms with the learned potential PET-MAD and D3(BJ), 4 runs (195 to 207 atoms): 3,645 to 7,698 s each on 16 vCPUs (AMD EPYC).", "search for low forms with the learned potential PET-MAD and D3(BJ) (192 atoms): 4,160 s on 32 vCPUs (AMD EPYC).", "r²SCAN+rVV10 relaxation of a molecule in the DFT code, with the learned potential OrbMol-v2 choosing the steps (15 atoms): 28 s on 16 vCPUs (AMD EPYC).", "HSE06-D3(BJ) single point of a molecule in the DFT code, with a search for lower electronic states (15 atoms): 13 s on one H200.", "ωB97M-V single point of a molecule in the DFT code, with a search for lower electronic states (15 atoms): 21 s on one H200."]}